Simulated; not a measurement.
{"formula": "Ce5Ta2O12", "space_group": "C2/m", "property": "magnetic ground state among collinear orders", "method": {"name": "r²SCAN+U (U = 1 eV on Ce)", "program": "dft", "known_error": "On oxides and halides of Ce and uranium we have tested it on only two measured magnets, which are too few to give its error."}, "notes": ["The moments are spins alone, and a site's is that within a sphere whose radius is about 0.4 of its atom's shortest bond.", "A label such as Ce1 counts that element's sites, in the structure's order.", "The values with spin–orbit coupling rest on a further run, with no atom moved and the spins started along c. All the others leave it out. A small change in Ce's spin doesn't show that the coupling matters little.", "In our tests on UO₂, CeO₂ and CeF₃, the gap in r²SCAN+U was about 1 to 3 eV too narrow (against the measured gaps in Chen and Kaltsoyannis, J. Phys. Chem. C 126, 11426, 2022; Lukens et al., Chemical Science, 2023; and Itoh et al., Journal of Luminescence, 2009)."], "caution": "Some of these results are doubtful; see the notes after them.", "values": {"magnetic_order": "antiferromagnetic", "kind_of_order_is_decided_in_this_method": true, "net_moment_μB_per_formula_unit": 0.0, "site_moments_μB": {"Ce1": [0.98, -0.98], "Ce2": [0.93, -0.93], "Ce3": [0.94, -0.94], "Ta": [0.16, -0.16]}, "with_spin_orbit": {"sizes_of_spin_moments_μB": {"Ce": 0.93, "Ta": 0.16}}, "without_it_on_the_same_k_points": {"sizes_of_spin_moments_μB": {"Ce": 0.94, "Ta": 0.16}}, "list_of_orders": [{"order": "the ground state's order (spins opposed in all of the Ta–Ta pairs at 3.25 Å, all of the Ce2–Ce3 pairs at 3.65 Å and none of the Ce1–Ce2 pairs at 3.78 Å)", "energy_meV_per_magnetic_atom": -2.1}, {"order": "spins opposed in all of the Ta–Ta pairs at 3.25 Å, none of the Ce2–Ce3 pairs at 3.65 Å and none of the Ce1–Ce2 pairs at 3.78 Å", "energy_meV_per_magnetic_atom": -2.1}, {"order": "spins opposed in all of the Ta–Ta pairs at 3.25 Å, all of the Ce2–Ce3 pairs at 3.65 Å and half of the Ce1–Ce2 pairs at 3.78 Å", "energy_meV_per_magnetic_atom": -1.9}, {"order": "spins opposed in none of the Ta–Ta pairs at 3.25 Å, none of the Ce2–Ce3 pairs at 3.65 Å and all of the Ce1–Ce2 pairs at 3.78 Å", "energy_meV_per_magnetic_atom": 0}]}, "structure": {"cell": {"a": 12.879, "b": 6.076, "c": 7.749, "beta": 107.39}, "sites": [["Ce", "2a", 0, 0, 0], ["Ce", "4i", 0.3074, 0, 0.1399], ["Ce", "4i", 0.3088, 0, 0.6708], ["Ta", "4h", 0, 0.2347, 0.5], ["O", "4i", -0.0007, 0, 0.3136], ["O", "4i", 0.4991, 0, 0.675], ["O", "8j", 0.1554, 0.2504, 0.0775], ["O", "8j", 0.1587, 0.2617, 0.5789]], "relaxed_in": "r²SCAN+U (U = 1 eV on Ce)", "starting_structure": "a calculated one from the Alexandria database"}, "ground_state": {"method": "r²SCAN+U", "program": "dft", "energy_above_hull_meV_per_atom": 44}, "notes_on_the_results": {"notes": ["By their coarse meshes of k-points, the list's energies can be several meV off.", "Spins are opposed in all of the Ce2–Ce3 pairs at 3.64 Å and in half of the Ce2–Ce2 pairs at 3.77 Å.", "This is the lowest state found from 55 collinear starts. The list's distances and energies, per Ce, are from rougher runs with fewer k-points, on the structure relaxed from parallel spins. With the two compared states relaxed and with the full k-points, this state lies 2.8 meV per Ce below the state that parallel spins led to. Some spins of a parallel start turned over by themselves, so there is no relaxed parallel state to compare with. One of the rougher runs did end with its spins parallel, at +1.1 on the list's scale. The list leaves out further states, from −1.7 up.", "The electrons with a U may settle in several states, and this is the lowest that a search found in this cell. The moment on Ce is the spin alone, without the orbital moment, which opposes the spin and is usually larger. A run that starts from free atoms' orbitals, with high parallel spins, ends instead in a metal. That lies 8 meV per atom above the lowest state that a search of the orbitals finds, with both on a starting guess that a learned potential had relaxed and DFT hadn't."]}}